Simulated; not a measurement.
{"formula": "HfZrCu2Si4", "space_group": "P4mm", "property": "relaxed structure and formation energy", "method": {"name": "r²SCAN", "program": "dft", "known_error": "On alloys and other crystals with few anions or none in our tests, it missed measured formation enthalpies by 0.05 eV per atom and volumes by 1.5% on average. Its competing phases and elements may have used any of our builds. Put on one zero, their energies agreed within 0.13 meV per atom in nine of ten, but about one magnetic run in fifty ended in another state."}, "notes": ["A learned potential took the relaxation's first steps, and DFT finished it. No distortion of lower symmetry was looked for, except any that an order of spins or orbitals brings, so the crystal may be unstable against one.", "The values with spin–orbit coupling rest on a further run, with no atom moved. All the others leave it out.", "The hull is built from a list of measured and predicted phases of these elements, in the same method. Most of those were relaxed by a learned potential and then loosely by DFT, which in a few left the potential's cell as it was.", "In our tests the cohesive energies of 22 transition metals missed by 0.4 eV per atom on average, and a compound carries its elements' errors in proportion.", "The states at the Fermi level are averaged over about 0.1 eV.", "A label such as Si1 counts that element's sites, in the structure's order.", "The formation energy is relative to hcp Hf, ω-Zr (lower in r²SCAN than its usual form), fcc Cu and diamond Si.", "Our list of phases has no other structure of this formula, so none was compared."], "structure": {"cell": {"a": 3.674, "c": 9.05}, "sites": [["Hf", "1a", 0, 0, 0], ["Zr", "1b", 0.5, 0.5, 0.4687], ["Cu", "2c", 0.5, 0, 0.7378], ["Si", "1a", 0, 0, 0.5701], ["Si", "1b", 0.5, 0.5, 0.9059], ["Si", "2c", 0.5, 0, 0.2325]], "relaxed_in": "r²SCAN", "before_relaxation": {"source": "a calculated one from the Open Quantum Materials Database", "space_group": "P4mm", "cell": {"a": 3.686, "c": 9.025}, "sites": [["Hf", "1a", 0, 0, 0], ["Zr", "1b", 0.5, 0.5, 0.4678], ["Cu", "2c", 0.5, 0, 0.7367], ["Si", "1a", 0, 0, 0.5634], ["Si", "1b", 0.5, 0.5, 0.91], ["Si", "2c", 0.5, 0, 0.2324]]}}, "values": {"formation_energy_eV_per_atom": -0.506, "energy_above_hull_meV_per_atom": 21, "cohesive_energy_eV_per_atom": 5.32, "band_gap_eV": 0.0, "states_at_fermi_level_per_eV_per_atom": 0.35, "unenhanced_sommerfeld_coefficient_mJ_per_K2_per_mol_of_atoms": 0.83, "density_g_per_cm3": 6.92, "volume_Å3_per_atom": 15.27, "magnetic_order": "none", "formation_energy_with_spin_orbit_eV_per_atom": -0.506, "band_gap_with_spin_orbit_eV": 0.0, "states_at_fermi_level_with_spin_orbit_per_eV_per_atom": 0.35, "dimensions_of_bonding": 3, "is_polar": true, "nearest_neighbours_Å": {"Cu–Si": 2.38, "Si–Si": 2.6, "Hf–Si": 2.73, "Zr–Si": 2.75}, "neighbours": {"Hf": "8 Si (4 at 2.73 and 4 at 2.79 Å) and 4 Cu at 3.00 Å [distorted cuboctahedron]", "Zr": "8 Si (4 at 2.75 and 4 at 2.82 Å) and 4 Cu at 3.05 Å", "Cu": "4 Si (2 at 2.38 and 2 at 2.39 Å), 4 Cu at 2.60 Å, 2 Hf at 3.00 Å and 2 Zr at 3.05 Å [cuboctahedron]", "Si1": "4 Cu at 2.38 Å and 4 Zr at 2.75 Å", "Si2": "4 Cu at 2.39 Å and 4 Hf at 2.73 Å", "Si3": "4 Si at 2.60 Å, 2 Hf at 2.79 Å and 2 Zr at 2.82 Å"}, "shortest_distances_of_other_pairs_Å": {"Hf–Hf": 3.67, "Zr–Zr": 3.67}, "lowest_mixture_of_other_formulas": [{"formula": "ZrCu2Si2", "space_group": "I4/mmm", "share_of_atoms": 0.391, "formation_energy_eV_per_atom": -0.5, "structure_is_from": "Alexandria"}, {"formula": "Hf4CuSi4", "space_group": "C2/m", "share_of_atoms": 0.281, "formation_energy_eV_per_atom": -0.793, "structure_is_from": "the Materials Project"}, {"formula": "Zr3Cu4Si6", "space_group": "I4/mmm", "share_of_atoms": 0.203, "formation_energy_eV_per_atom": -0.538, "structure_is_from": "the Materials Project"}, {"formula": "Si", "share_of_atoms": 0.125}], "energy_above_that_mixture_meV_per_atom": 21}, "notes_on_the_results": {"notes": ["No lower state came from starting with parallel or opposed spins."]}, "run_times": {"relaxation_and_ground_state": ["The learned potential PET-MAD, first guess at the structure, which DFT may not use (8 atoms): 14 s on 4 vCPUs (Intel Xeon).", "r²SCAN single point, 9 runs: from 10 s (8 atoms, 72 k-points, spin-polarised) to 28 s (16 atoms, 128 k-points, spin-polarised, light settings) on 4 vCPUs (AMD EPYC), summing to 2.7 min.", "r²SCAN single point (16 atoms, 128 k-points, spin-polarised, light settings): 14 s on 16 vCPUs (AMD EPYC).", "r²SCAN relaxation (8 atoms, 294 k-points, 5 steps): 18 s on 4 vCPUs (AMD EPYC).", "r²SCAN single point with band energies (8 atoms, 384 k-points, bands at 178 k-points): 15 s on 4 vCPUs (AMD EPYC).", "r²SCAN single point with density of states (8 atoms, 144 k-points, 1,152-point k-mesh for the density of states): 17 s on 4 vCPUs (AMD EPYC).", "r²SCAN+SOC single point with density of states (8 atoms, 144 k-points, 1,152-point k-mesh for the density of states): 16 s on 16 vCPUs (AMD EPYC).", "Together these used 23 vCPU-minutes."]}}